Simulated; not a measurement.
{"property": "capture of carriers at a defect's level", "host": "α-Al₂O₃", "formula": "Al2O3", "space_group": "R-3c", "defect": "Hf on a site of Al next to La on a site of Al", "symbol": "Hf_Al–La_Al", "level": "(-1/-2)", "method": "Every value is calculated by DFT, and not measured, in our plane-wave PAW DFT code. Each is under its method's name: the screened hybrid HSE06; DD-r²SCAN, which is r²SCAN with a share of 1/ε∞ = 0.322 of unscreened exact exchange; the middle-range hybrid HISS; or plain r²SCAN, whose gap is too narrow. The cell has 190 sites, on r²SCAN's lattice, with one mean-value k-point and smooth cutoffs centred on 510 eV (HSE06 and HISS) and 540 eV (DD-r²SCAN and r²SCAN). Each charge's start came from a search of many sites, shapes and spins in r²SCAN and HSE06, on an earlier build. HSE06 relaxed those starts. To find two states that a downhill path joins, one charge's structure is then given the other charge and relaxed. Each method relaxed both states at those spins, and followed each along the line through the minima, with closed shells kept unpolarised. Lower electronic states were searched for at both minima's structures, and not at the other points. The points take a looser SCF tolerance than the default, which moved a test's energy by under 0.2 meV. Where the carrier leaves its orbital on the defect, the difference of the two curves is extended as a straight line. Levels have Kumagai and Oba's correction (Phys. Rev. B 89, 195205), and count from that method's own band edges. The ions beyond the cell are added, as a second vibration that a point charge displaces, to the relaxation energies, Huang–Rhys factors, light, barriers and cross-sections. Cross-sections follow Alkauskas, Yan and Van de Walle (Phys. Rev. B 90, 075202), on each method's anharmonic curves. All take HSE06's electron–phonon coupling with the bands within 26 meV of the edge, uncorrected for the cell's charge, and a point charge's Sommerfeld factor at HSE06's harmonic mean mass. That analysis is by our own code. There is no spin–orbit coupling, dispersion term, vibrational entropy or narrowing of the gap by vibrations.", "lab_check": {"result": "This kind missed most of the marks that were set before it was compared with measurements. Only its levels passed. The figures are HSE06's, mostly for Si, Ge and GaN, and no gate oxide or silicon nitride was checked.", "levels": "Passed in HSE06 and DD-r²SCAN, and missed in the other two. 55 of 57 were found, and missed by 0.13 eV on average (10% of the gap), and by up to 0.67. DD-r²SCAN's missed by 0.13, HISS's by 0.18 and r²SCAN's by 0.28. Differences within a host missed by 0.14 eV, which is 90% of their mean size, though those over 0.2 eV had the right sign in 93% of pairs. The only three in oxides (Ga₂O₃ and ZnO) were all about 0.4 eV too shallow (34 to 71% of their depth). HSE06's gaps of GaN and AlN are 8% too narrow, and the other hybrids' 5 to 16% too wide. Oxides' gaps may be further off.", "relaxation_energies": "Missed. 20 were too large by 0.17 eV on average (53% of the measured mean), as an offset and not a factor, and the other hybrids' were larger still. In GaN about 0.07 eV of that comes from how the measured ones are defined. Changes within a host were good to 28%, and those over 0.1 eV had the right sign in 96% of pairs. Ten phonon energies were 37% too low, largely as they leave out the ions beyond the cell.", "light": "Missed. All 16 energies were too low, by 0.45 eV on average (17%; DD-r²SCAN's missed by 12% and HISS's by 11%) and by up to 1.3 in ZnO, though changes over 0.2 eV within a host all had the right sign. Ten widths in GaN were within 11% on average, but their order was unreliable.", "cross_sections": "Missed badly. 30 of 44 got a value. The 16 that release under three times their relaxation energy were off by a median factor of 10, and by up to 10⁵. The other 14 were off by a median factor of about 6,000, and by up to 10¹⁰ or more, nearly all too low, as were all 7 at attractive centres.", "barriers": "Missed. The cross-sections' own had a value for only 11, which missed by 0.02 eV on average, or as much as their size. Of the 16 classical barriers on the curves, 8 were under 0.1 eV, and the rest were 0.12 to 2.3 eV. So a high barrier or a small cross-section here doesn't show that the real capture is slow."}, "known_error": "A random sample, of 69 levels of 25 defects, was repeated in HSE06 in a cell about twice as large, at one k-point. In gaps over 2 eV the levels moved by 0.3% of the gap on average, the relaxation energies by 1.5% of their mean and the barriers by 5% of theirs. In narrower gaps those were 1.3%, 7% and 27%, the last mostly in a few cases. Cross-sections typically moved under twofold, but at worst by over 10⁵ (in Ge). By the later, fuller set of those repeats, about one in nine distances between the minima, and one in seven Huang–Rhys factors, moved by 10% or more. Searching 26 crossings in all coordinates changed their barriers by about 20% of their mean, and lowered 5 by over 0.1 eV. In a small cell, VASP's HSE06 repeated 172 sums of the two relaxation energies to 0.3% of their mean in the wider gaps, and to 0.5% in the narrower. In one more it ended in another electronic state, and was 55% higher. A barrier that rests on an extended curve is rough. Searching 61 defects again, with three times the random moves, found a lower state at 7 of their 183 stable charges (4%).", "definitions": "Q is the mass-weighted distance along the straight line from the higher charge's minimum (x = 0) to the lower's (x = 1). A charge's relaxation energy is its energy at the other's structure above its own minimum. Its phonon energy is from the cell's curvature along Q about that minimum, and its Huang–Rhys factor counts the phonons in its relaxation. A barrier on the curves is the least classical energy at which the two states meet, with the carrier at its band's edge. Tunnelling or a crossing off the line can make a real activation energy far lower, and a repulsive centre's field adds to it. Marcus's is (released − λ)²/4λ, for the mean relaxation energy λ, where the two are within twofold. A capture is inverted if it releases more than the final charge's relaxation energy. Light's energies are vertical ones, between the level and that band's edge. They're given where they lie in the gap and both charges keep the carrier on the defect, and don't show that it glows. A width is at half height, for a Gaussian. It takes one vibration along the line for all those in the cell, and so is narrower than they would give wherever soft and stiff ones both take part. A cross-section is for direct capture by many phonons alone, into one final structure, and is the coefficient over √(3kT/m), with the density-of-states mass. It leaves out capture through excited or hydrogen-like states, other vibrations, Auger capture and light, so a real one can be far larger. The carrier is taken to be in its band, though many oxides trap holes by themselves. A host's atom between the sites, with an empty site beside it, has sometimes just swung aside by about 1 Å, with its bonds whole. A small v is a vacancy.", "notes_with_values_in_HSE06_unless_they_name_another_method": ["Some of these results are doubtful; see the notes after them."], "band_gap_eV": {"HSE06": 8.11, "DD-r²SCAN": 10.15, "HISS": 9.45, "r²SCAN": 7.15}, "level_above_valence_band_eV": {"HSE06": 7.89, "DD-r²SCAN": 9.13, "HISS": 8.68, "r²SCAN": 7.14}, "distance_between_the_minima_u½Å": {"HSE06": 3.98, "DD-r²SCAN": 3.97, "HISS": 4.03, "r²SCAN": 3.86}, "longest_move_of_an_atom_Å": {"HSE06": 0.49, "DD-r²SCAN": 0.5, "HISS": 0.5, "r²SCAN": 0.47}, "part_of_each_relaxation_energy_from_ions_beyond_the_cell_eV": 0.39, "states": [{"charge": -1, "net_spin_μB": 2, "structure_in_HSE06": "One Hf lies on a 6-fold site of Al, with 6 O at 2.07 to 2.22 Å. One La lies 0.38 Å from a 6-fold site of Al, with 8 O at 2.18 to 3.08 Å and 1 Hf at 2.76 Å. Those two atoms are 2.76 Å apart.", "relaxation_energy_eV": {"HSE06": 1.91, "DD-r²SCAN": 1.98, "HISS": 2.01, "r²SCAN": 1.83}, "phonon_energy_meV": {"HSE06": 34, "DD-r²SCAN": 35, "HISS": 35, "r²SCAN": 34}, "Huang_Rhys_factor": {"HSE06": 48.0, "DD-r²SCAN": 49.0, "HISS": 49.0, "r²SCAN": 46.0}}, {"charge": -2, "net_spin_μB": 1, "structure_in_HSE06": "One Hf lies on a 6-fold site of Al, with 6 O at 2.06 to 2.25 Å. One La lies 0.30 Å from a 6-fold site of Al, with 7 O at 2.20 to 3.03 Å and 1 Hf at 2.72 Å. Those two atoms are 2.72 Å apart.", "relaxation_is_a_rough_one_from_an_extended_curve_in": "HSE06 and r²SCAN", "relaxation_energy_eV": {"HSE06": 1.51, "DD-r²SCAN": 1.55, "HISS": 1.54, "r²SCAN": 1.68}, "phonon_energy_meV": {"HSE06": 36, "DD-r²SCAN": 37, "HISS": 37, "r²SCAN": 35}, "Huang_Rhys_factor": {"HSE06": 35.0, "DD-r²SCAN": 35.0, "HISS": 35.0, "r²SCAN": 40.0}}], "electron_capture": {"reaction": "Hf_Al–La_Al(-1) + e⁻ → Hf_Al–La_Al(-2)", "centre": "repulsive", "energy_released_eV": {"HSE06": 0.22, "DD-r²SCAN": 1.02, "HISS": 0.76, "r²SCAN": 0.01}, "barrier_on_the_curves_eV": {"DD-r²SCAN": 0.09}, "Marcus's_barrier_eV": {"HSE06": 0.32, "DD-r²SCAN": 0.08, "HISS": 0.15, "r²SCAN": 0.43}, "absorbed_light_that_frees_the_carrier_eV": {"HSE06": 2.13, "DD-r²SCAN": 3.0, "HISS": 2.77, "r²SCAN": 1.83}, "direct_multiphonon_cross_section_at_300_K_cm²": {"HSE06": 1.1e-22, "DD-r²SCAN": 2.3e-17, "HISS": 6.1e-19, "r²SCAN": 4e-24}, "its_range_among_the_hybrids_in_decades": 5.3, "in_HSE06": {"coupling_eV_per_u½Å": 0.038, "coupling_taken_at": "Hf_Al–La_Al(-2)", "Sommerfeld_factor_at_300_K": 0.011, "coefficient_at_300_K_cm³_per_s": 2.1e-15, "cross_section_cm²": {"150 K": "under 1e-24", "450 K": 1.1e-20}, "its_activation_energy_near_300_K_eV": 0.34}}, "hole_capture": {"reaction": "Hf_Al–La_Al(-2) + h⁺ → Hf_Al–La_Al(-1)", "centre": "attractive", "energy_released_eV": {"HSE06": 7.89, "DD-r²SCAN": 9.13, "HISS": 8.68, "r²SCAN": 7.14}, "barrier_on_the_curves_eV": {"HSE06": "over 2.5", "DD-r²SCAN": "over 2.5", "HISS": "over 2.5", "r²SCAN": "over 2.5"}, "Marcus's_barrier_eV": {"HSE06": "over 2.5", "DD-r²SCAN": "over 2.5", "HISS": "over 2.5", "r²SCAN": "over 2.5"}, "emitted_light_eV": {"HSE06": 5.99, "DD-r²SCAN": 7.15, "HISS": 6.67, "r²SCAN": 5.32}, "its_width_at_0_K_eV": {"HSE06": 0.68, "DD-r²SCAN": 0.69, "HISS": 0.69, "r²SCAN": 0.67}, "doubts_on_the_cross_section": "In HSE06 the capture releases over three times its relaxation energy, where one vibration gives far too little, and other routes usually take over. An attractive centre often captures much faster through its hydrogen-like states.", "direct_multiphonon_cross_section_at_300_K_cm²": {"HSE06": "under 1e-24", "DD-r²SCAN": "under 1e-24", "HISS": "under 1e-24", "r²SCAN": "under 1e-24"}, "in_HSE06": {"coupling_eV_per_u½Å": 0.018, "coupling_taken_at": "Hf_Al–La_Al(-2)", "Sommerfeld_factor_at_300_K": 31.0}}, "agreement_between_methods": {"the_level_lies": {"in the gap's upper half": "HSE06, DD-r²SCAN, HISS and r²SCAN"}, "the_lower_barrier_on_the_curves_is": {"the electron's": "HSE06, DD-r²SCAN, HISS and r²SCAN"}, "the_electron's_capture_is": {"not inverted": "HSE06, DD-r²SCAN, HISS and r²SCAN"}, "the_hole's_capture_is": {"inverted": "HSE06, DD-r²SCAN, HISS and r²SCAN"}, "range_of_λ_among_the_hybrids_as_percent_of_its_mean": 4}, "atoms_in_HSE06": {"orbital_that_takes_the_carrier": "By Löwdin's projections at x = 0.4 and one k-point, which can make like atoms differ, it has 40% on Hf1 (mostly d), 30% on La1 (mostly d) and 8% on Al2 (mostly p), and 2% on the half of the atoms that is furthest from the defect.", "bonds_and_near_distances_that_change_most_Å_from_-1_to_-2": ["Al2–O13 2.015 → 2.515", "O14–Al2 1.960 → 2.368", "O10–La1 3.040 → 3.200", "Al2–O12 1.977 → 2.077", "O1–Al1 1.950 → 1.853", "O11–La1 3.081 → 3.176"], "columns": "atom | place at x = 0, in Å from the defect's middle | move to x = 1, in Å | moments at x = 0 and 1, in μB | Bader charges likewise", "nearest_atoms": ["Hf1 | 0.00 -1.30 0.45 | 0.08 0.04 0.02 | 0.97 0.53 | 1.93 1.45", "La1 | 0.00 1.30 -0.45 | 0.08 0.03 0.09 | 0.44 0.25 | 1.76 1.68", "O1 | 1.89 -1.49 1.27 | 0.04 -0.20 0.01 | 0.05 0.01 | -1.68 -1.69", "O2 | -0.94 0.22 1.49 | -0.05 0.01 -0.01 | 0.06 0.02 | -1.61 -1.62", "O3 | 1.01 -0.48 -1.20 | -0.07 0.01 -0.07 | 0.05 0.02 | -1.60 -1.61", "O4 | -1.12 -2.87 1.32 | 0.03 0.03 0.00 | 0.05 0.03 | -1.68 -1.68", "O5 | -1.59 -1.43 -1.03 | 0.03 0.04 0.02 | 0.04 0.01 | -1.67 -1.67", "O6 | -2.13 1.49 -0.95 | 0.04 0.00 0.00 | 0.01 0.00 | -1.65 -1.67", "O7 | 1.13 3.13 -0.96 | 0.01 0.04 -0.02 | 0.02 0.01 | -1.66 -1.67", "O8 | 0.76 -2.80 -1.01 | 0.01 -0.01 0.01 | 0.02 0.01 | -1.67 -1.67", "O9 | 1.54 1.54 1.40 | 0.01 0.29 0.10 | 0.03 -0.01 | -1.69 -1.70", "Al1 | 2.39 -2.76 -0.12 | 0.00 -0.07 0.02 | 0.01 0.01 | 2.59 2.58", "O10 | -0.93 0.02 -3.04 | -0.03 -0.01 -0.04 | 0.00 0.00 | -1.72 -1.72", "O11 | -0.75 2.84 -3.01 | 0.00 0.00 -0.01 | 0.00 0.00 | -1.72 -1.73", "Al2 | 2.37 0.07 2.09 | -0.27 0.04 -0.41 | 0.03 -0.01 | 2.58 2.40", "O12 | 0.89 0.03 3.40 | -0.02 0.00 -0.04 | 0.00 0.00 | -1.73 -1.74", "O13 | 3.10 -1.25 3.44 | 0.02 -0.08 0.05 | 0.00 0.00 | -1.72 -1.71", "O14 | 3.11 1.28 3.45 | 0.00 0.02 0.03 | 0.00 0.00 | -1.73 -1.72"]}, "curves_in_HSE06": {"columns": "x | Q in u½Å | the cell's energy in eV above its own minimum, of Hf_Al–La_Al(-1) | of Hf_Al–La_Al(-2). Brackets mark a point that the curve leaves out, as one charge's electrons are changing their state there or before it, and a dash one that wasn't obtained.", "points": ["-0.85 | -3.38 | 2.639 | (3.606)", "-0.66 | -2.63 | 1.435 | (2.415)", "-0.46 | -1.85 | 0.636 | (1.626)", "-0.28 | -1.12 | 0.210 | (1.206)", "0.00 | 0.00 | 0.000 | (0.981)", "0.20 | 0.80 | 0.075 | 0.811", "0.40 | 1.59 | 0.266 | 0.553", "0.60 | 2.39 | 0.550 | 0.293", "0.80 | 3.18 | 0.951 | 0.086", "1.00 | 3.98 | 1.513 | 0.000", "1.27 | 5.04 | 2.596 | 0.200", "1.45 | 5.77 | 3.623 | 0.627", "1.65 | 6.57 | 5.030 | 1.421", "1.86 | 7.38 | 6.771 | 2.617"]}, "host_crystal": {"primitive_cell_Å": ["-4.7596 0.0000 0.0000", "2.3798 -4.1219 0.0000", "-2.3798 1.3740 4.3321"], "supercell_matrix": [[-2, -3, -1], [0, 2, -1], [3, 0, -1]], "nearest_image_Å": 12.7, "means_over_directions_in_r²SCAN": {"optical_permittivity": 3.1, "static_permittivity": 10.1, "mean_longitudinal_optical_phonon_meV": 108}, "masses_of_one_band_and_valley_in_HSE06": {"electron": {"density_of_states": 0.38, "harmonic_mean": 0.38}, "hole": {"density_of_states": 2.1, "harmonic_mean": 0.9}}}, "notes_on_the_results": {"notes_with_values_in_HSE06_unless_they_name_another_method": ["This Hf_Al–La_Al(-2) lies 0.09 eV above the lowest that was found at that charge, and so is metastable. The level between the two charges' lowest states is at 7.80 eV from the valence band's edge.", "The search for starts, in HSE06 or r²SCAN, met a state well under its own lowest Hf_Al–La_Al(-2), at this charge or another, in which the host had rearranged further or another defect had formed. That state wasn't taken as a start."]}, "run_times": ["HSE06 relaxation and search for lower electronic states in our DFT code, 4 runs (190 atoms): 30 to 55 s each on one H100.", "HSE06 in our DFT code: both charges' relaxations, the points of both curves, and the searches for lower electronic states (190 atoms): 260 s on one H100.", "HSE06 relaxation of the perfect supercell, and band edges in the primitive cell, in our DFT code (190 atoms): 22 s on one H200.", "HSE06 electron–phonon couplings with the band edges in our DFT code (190 atoms): 81 s on one H100.", "DD-r²SCAN in our DFT code: both charges' relaxations, the points of both curves, and the searches for lower electronic states (190 atoms): 391 s on one H100.", "DD-r²SCAN relaxation of the perfect supercell, and band edges in the primitive cell, in our DFT code (190 atoms): 14 s on one H200.", "HISS in our DFT code: both charges' relaxations, the points of both curves, and the searches for lower electronic states (190 atoms): 404 s on one H100.", "HISS relaxation of the perfect supercell, and band edges in the primitive cell, in our DFT code (190 atoms): 28 s on one H200.", "r²SCAN in our DFT code: both charges' relaxations, the points of both curves, and the searches for lower electronic states (190 atoms): 1,265 s on 32 vCPUs (Intel Xeon Platinum 8488C).", "r²SCAN relaxation of the perfect supercell, and band edges in the primitive cell, in our DFT code (190 atoms): 12 s on 32 vCPUs (AMD EPYC)."]}